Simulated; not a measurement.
{"material": "amorphous P₂Zr₂O₉ on Si", "family": "amorphous insulators on silicon, germanium and other cubic channels", "design": {"channel": "Si", "host": "P", "guest": "Zr", "share": 0.5, "nitrogen": 0}, "what": "one periodic stack of amorphous P₂Zr₂O₉ and Si(001), with two interfaces", "formula": "Zr18O97P18Si88", "method": "A stack is periodic, with two abrupt interfaces on Si(001), and has no native oxide, interlayer, hydrogen or fixed charge. The insulator has just enough extra anions to take the electrons of the faces' cut bonds. The insulator was melted and quenched between the faces by the learned potential PET-MAD, with every mass set to 25 u, under restraints that keep the channel whole, its back bonds free of anions, the anions apart and the film unpolarised. Then r²SCAN relaxed it for up to about eight steps at one k-point, with the channel's inner planes held, and lined up the two sides by the potentials at their atoms. The insulator's edges are medians over 6 cells of the glass alone, which PET-MAD quenched and r²SCAN relaxed. They are from PBE0 with 1/ε∞ of exact exchange, in one snapshot of PET-MAD's zero-point and 300 K vibrations. The channel's edges are HSE06's at r²SCAN's lattice, with the valence edge raised as spin–orbit coupling raises r²SCAN's. The code is our DFT code, but for the channel's lattice and spin–orbit shift and the glass's ε∞, which are VASP's.", "check_against_measurements": {"summary": "This method failed its check, against internal photoemission from one group on 12 channels and photoemission from seven groups on silicon. Between channels, a change in the insulator's conduction edge over the channel's valence edge was 0.68 eV off (root mean square), where 0.5 was allowed and predicting no change gives 0.70. A change of insulator was 0.69 eV off for electrons, against 0.64, and 0.87 for holes, against 0.92. Without silica, both were about twice as far off as predicting no change. Against internal photoemission, the conduction edges of insulators other than silica lay 0.5 eV too low on silicon, on average, and 0.5 eV too high on germanium. Barriers for holes were 0.7 eV too high on average, and Al₂O₃'s and HfO₂'s on silicon 0.9 to 2.3 eV too high. Nine of the alloy channels weren't compared, SiGe among them. The channel's gap, which the barrier for electrons subtracts, is unchecked, as are the density, the permittivity and the bonds.", "properties": {}}, "caveats": ["The potential feels no long-range field, and it sets where the ions near the interface end up, and so the interface's dipole. Melting eight pairs again in r²SCAN moved their mean barriers by up to 0.7 eV, and the standard errors leave that out.", "A stack has a gap if r²SCAN gives it over 0.3 eV at its one k-point. The others are averaged in, and the mean is unsound if they are the majority.", "By our own rule, a cell is partly crystallised if its cations' strongest Bragg peak is over half a perfect crystal's. Glassy ones have 0.15 to 0.4 of it, and some lie between.", "The hybrid's gaps of these glasses can miss those of real films by about 2 eV either way. Silica's is 9.9 eV against a measured 8.9 (Afanas'ev and Stesmans, 2000)."], "against_photoemission": "This very pair wasn't compared. In the check's ZrO₂ on Si, the insulator's conduction edge over the channel's valence edge is 0.57 eV below the median of 3 series of measurements (whose values span 1.0 eV), and the barrier for holes is 0.30 eV above the median of 3 series of measurements (whose values span 0.6 eV). This design may miss by another amount.", "this_stack": {"electron_barrier_ev": 2.293, "hole_barrier_ev": 4.204, "r2scan_gap_at_one_k_point_ev": 0.383}, "mean_of_all_stacks": {"electron_barrier_ev": 2.319, "hole_barrier_ev": 4.177, "percent_with_a_gap": 80.0}, "partly_crystallised": false, "strongest_bragg_peak_of_the_cations": 0.248, "mean_atom_of_the_channel_faces": {"bonds_to_insulator_anions": 2.125, "bonds_to_insulator_cations": 0.0, "bonds_along_the_face": 0.0, "share_with_under_four_bonds": 0.0}, "largest_force_left_ev_angstrom": 0.087, "quench_ps": 14.4, "structure_from_learned_potential": {"lattice_angstrom": [[10.88, 0.0, 0.0], [0.0, 10.88, 0.0], [0.0, 0.0, 32.732]], "sites_fractional": [["Si", 0.0169, 0.0121, 0.4134], ["Si", 0.1895, 0.2343, 0.4232], ["Si", 0.0457, 0.5519, 0.4156], ["Si", 0.2469, 0.752, 0.4045], ["Si", 0.4448, 0.9621, 0.4189], ["Si", 0.7421, 0.2634, 0.4201], ["Si", 0.5163, 0.5227, 0.4128], ["Si", 0.7167, 0.7401, 0.4176], ["Si", 0.1271, 0.3853, 0.3753], ["Si", 0.363, 0.1286, 0.3777], ["Si", 0.116, 0.8774, 0.3685], ["Si", 0.3764, 0.6224, 0.3693], ["Si", 0.6257, 0.3779, 0.3736], ["Si", 0.8679, 0.1301, 0.3784], ["Si", 0.6112, 0.8824, 0.3761], ["Si", 0.8779, 0.638, 0.3786], ["Si", 0.997, 0.253, 0.3348], ["Si", 0.2521, 0.0044, 0.3319], ["Si", 0.9942, 0.7479, 0.331], ["Si", 0.2507, 0.4968, 0.3308], ["Si", 0.498, 0.2451, 0.3347], ["Si", 0.747, 0.0021, 0.335], ["Si", 0.5027, 0.7526, 0.3312], ["Si", 0.7555, 0.5045, 0.3343], ["Si", 0.125, 0.125, 0.2908], ["Si", 0.375, 0.375, 0.2908], ["Si", 0.125, 0.625, 0.2908], ["Si", 0.375, 0.875, 0.2908], ["Si", 0.625, 0.125, 0.2908], ["Si", 0.875, 0.375, 0.2908], ["Si", 0.625, 0.625, 0.2908], ["Si", 0.875, 0.875, 0.2908], ["Si", 0.0, 0.0, 0.2493], ["Si", 0.25, 0.25, 0.2493], ["Si", 0.0, 0.5, 0.2493], ["Si", 0.25, 0.75, 0.2493], ["Si", 0.5, 0.0, 0.2493], ["Si", 0.75, 0.25, 0.2493], ["Si", 0.5, 0.5, 0.2493], ["Si", 0.75, 0.75, 0.2493], ["Si", 0.125, 0.375, 0.2077], ["Si", 0.375, 0.125, 0.2077], ["Si", 0.125, 0.875, 0.2077], ["Si", 0.375, 0.625, 0.2077], ["Si", 0.625, 0.375, 0.2077], ["Si", 0.875, 0.125, 0.2077], ["Si", 0.625, 0.875, 0.2077], ["Si", 0.875, 0.625, 0.2077], ["Si", 0.0, 0.25, 0.1662], ["Si", 0.25, 0.0, 0.1662], ["Si", 0.0, 0.75, 0.1662], ["Si", 0.25, 0.5, 0.1662], ["Si", 0.5, 0.25, 0.1662], ["Si", 0.75, 0.0, 0.1662], ["Si", 0.5, 0.75, 0.1662], ["Si", 0.75, 0.5, 0.1662], ["Si", 0.125, 0.125, 0.1246], ["Si", 0.375, 0.375, 0.1246], ["Si", 0.125, 0.625, 0.1246], ["Si", 0.375, 0.875, 0.1246], ["Si", 0.625, 0.125, 0.1246], ["Si", 0.875, 0.375, 0.1246], ["Si", 0.625, 0.625, 0.1246], ["Si", 0.875, 0.875, 0.1246], ["Si", 0.9992, 0.0041, 0.0787], ["Si", 0.2499, 0.2485, 0.0826], ["Si", 0.9972, 0.4998, 0.0827], ["Si", 0.249, 0.7493, 0.0834], ["Si", 0.5028, 0.998, 0.0859], ["Si", 0.7519, 0.2527, 0.079], ["Si", 0.4997, 0.495, 0.0833], ["Si", 0.7557, 0.749, 0.0832], ["Si", 0.1233, 0.375, 0.0431], ["Si", 0.3782, 0.1157, 0.0444], ["Si", 0.1248, 0.8708, 0.0393], ["Si", 0.3782, 0.6237, 0.0437], ["Si", 0.6143, 0.3718, 0.0379], ["Si", 0.8822, 0.1368, 0.0321], ["Si", 0.6285, 0.8769, 0.0451], ["Si", 0.8743, 0.625, 0.0392], ["Si", 0.9906, 0.2187, 0.9695], ["Si", 0.2974, 0.9516, 0.0047], ["Si", 0.0253, 0.7245, 0.9965], ["Si", 0.2306, 0.5186, 0.0038], ["Si", 0.5041, 0.2203, 0.9971], ["Si", 0.718, 0.0227, 0.0007], ["Si", 0.5151, 0.7506, 0.0006], ["Si", 0.7135, 0.529, 0.0012], ["Zr", 0.8802, 0.6105, 0.7016], ["Zr", 0.5996, 0.5081, 0.7494], ["P", 0.0481, 0.1988, 0.8229], ["O", 0.0994, 0.717, 0.8685], ["O", 0.3276, 0.6845, 0.5242], ["O", 0.6521, 0.2334, 0.5427], ["O", 0.871, 0.6836, 0.7592], ["O", 0.5534, 0.4488, 0.9114], ["O", 0.7843, 0.7301, 0.6715], ["O", 0.4255, 0.2486, 0.9559], ["O", 0.7916, 0.372, 0.8893], ["O", 0.6765, 0.454, 0.5977], ["O", 0.4963, 0.7336, 0.8411], ["P", 0.9999, 0.0555, 0.8984], ["P", 0.8513, 0.0307, 0.8043], ["P", 0.4252, 0.76, 0.7168], ["Zr", 0.4628, 0.915, 0.8622], ["O", 0.1511, 0.6546, 0.4288], ["O", 0.9651, 0.3453, 0.5186], ["O", 0.3016, 0.4599, 0.9658], ["O", 0.9744, 0.1116, 0.792], ["O", 0.2962, 0.8337, 0.8763], ["Zr", 0.6224, 0.7899, 0.6578], ["O", 0.8483, 0.7304, 0.8348], ["Zr", 0.3709, 0.1888, 0.8337], ["O", 0.4425, 0.8509, 0.7512], ["O", 0.8878, 0.2967, 0.6038], ["O", 0.6261, 0.623, 0.4151], ["Zr", 0.2031, 0.7287, 0.5671], ["O", 0.33, 0.0512, 0.6287], ["O", 0.18, 0.1503, 0.8249], ["O", 0.0903, 0.5859, 0.5401], ["O", 0.9483, 0.3487, 0.9461], ["O", 0.8372, 0.3396, 0.4526], ["P", 0.8579, 0.4374, 0.9239], ["Zr", 0.2007, 0.7395, 0.6709], ["O", 0.5017, 0.9946, 0.4627], ["O", 0.1416, 0.0935, 0.4196], ["O", 0.7231, 0.7687, 0.4666], ["O", 0.459, 0.4834, 0.5765], ["O", 0.0286, 0.3293, 0.8154], ["Zr", 0.6946, 0.2596, 0.5978], ["O", 0.2827, 0.6602, 0.8264], ["O", 0.136, 0.0446, 0.9035], ["O", 0.6223, 0.9326, 0.8934], ["O", 0.4267, 0.1934, 0.5163], ["Zr", 0.6278, 0.4055, 0.8571], ["O", 0.7423, 0.4969, 0.7144], ["O", 0.5754, 0.1974, 0.638], ["O", 0.3056, 0.2985, 0.8827], ["O", 0.4735, 0.5039, 0.4597], ["P", 0.6712, 0.9555, 0.587], ["O", 0.9767, 0.9667, 0.4601], ["O", 0.5641, 0.6464, 0.6202], ["O", 0.4532, 0.605, 0.7784], ["O", 0.0567, 0.274, 0.4526], ["O", 0.0112, 0.7409, 0.5848], ["O", 0.3812, 0.8291, 0.0016], ["O", 0.5287, 0.1313, 0.731], ["O", 0.9816, 0.7729, 0.9525], ["O", 0.501, 0.3626, 0.7299], ["O", 0.1373, 0.2165, 0.966], ["Zr", 0.5976, 0.9694, 0.7603], ["O", 0.7807, 0.0601, 0.4834], ["O", 0.7461, 0.9407, 0.9583], ["O", 0.7649, 0.4743, 0.9573], ["O", 0.1138, 0.0931, 0.6039], ["O", 0.9242, 0.5242, 0.5927], ["O", 0.1568, 0.9122, 0.6501], ["Zr", 0.3776, 0.4478, 0.9114], ["Zr", 0.5972, 0.1153, 0.4976], ["O", 0.5485, 0.8148, 0.952], ["O", 0.2504, 0.6637, 0.6188], ["O", 0.128, 0.6176, 0.9879], ["Zr", 0.7328, 0.7697, 0.5265], ["O", 0.4094, 0.8282, 0.6746], ["O", 0.0926, 0.3691, 0.6034], ["O", 0.2913, 0.2523, 0.4597], ["O", 0.3589, 0.234, 0.7716], ["O", 0.3095, 0.3979, 0.5167], ["O", 0.7462, 0.7519, 0.9155], ["O", 0.7524, 0.0655, 0.5949], ["O", 0.2839, 0.6142, 0.9011], ["O", 0.7575, 0.0619, 0.7687], ["O", 0.3632, 0.2098, 0.693], ["O", 0.4864, 0.014, 0.8116], ["O", 0.6283, 0.9492, 0.5411], ["P", 0.9672, 0.4099, 0.6195], ["O", 0.5382, 0.2626, 0.8403], ["O", 0.7309, 0.827, 0.5925], ["P", 0.3099, 0.261, 0.507], ["O", 0.911, 0.8958, 0.7848], ["O", 0.9993, 0.495, 0.4606], ["P", 0.5789, 0.5495, 0.5875], ["P", 0.9735, 0.6246, 0.5622], ["O", 0.3428, 0.8493, 0.427], ["Zr", 0.2763, 0.1558, 0.9289], ["O", 0.5443, 0.6808, 0.7092], ["P", 0.4252, 0.6258, 0.8228], ["P", 0.6667, 0.8565, 0.9302], ["Zr", 0.4829, 0.0727, 0.6666], ["P", 0.4322, 0.2398, 0.7326], ["O", 0.3792, 0.0687, 0.8812], ["O", 0.305, 0.0056, 0.9596], ["O", 0.6681, 0.4813, 0.8031], ["O", 0.6173, 0.1247, 0.9851], ["Zr", 0.9283, 0.741, 0.8949], ["O", 0.9444, 0.4458, 0.6626], ["O", 0.6039, 0.6192, 0.5444], ["O", 0.5623, 0.948, 0.6175], ["O", 0.2001, 0.2058, 0.5297], ["O", 0.6308, 0.2138, 0.448], ["O", 0.0539, 0.6645, 0.6888], ["O", 0.97, 0.0928, 0.5259], ["P", 0.8307, 0.7775, 0.7916], ["Zr", 0.0496, 0.218, 0.5641], ["O", 0.3066, 0.6846, 0.7198], ["O", 0.2276, 0.9122, 0.5772], ["P", 0.8992, 0.0041, 0.4987], ["O", 0.6958, 0.8169, 0.7824], ["O", 0.9383, 0.9358, 0.8871], ["Zr", 0.4259, 0.5413, 0.517], ["O", 0.924, 0.5506, 0.9084], ["O", 0.9782, 0.1609, 0.866], ["O", 0.6106, 0.9433, 0.6957], ["O", 0.9372, 0.1097, 0.9377], ["O", 0.8793, 0.8855, 0.5223], ["P", 0.2091, 0.9937, 0.6158], ["O", 0.4433, 0.5061, 0.8467], ["P", 0.237, 0.7084, 0.8708], ["O", 0.8626, 0.6407, 0.534], ["O", 0.6128, 0.6328, 0.9899], ["P", 0.965, 0.3608, 0.473]]}, "structure_after_r2scan": {"lattice_angstrom": [[10.88, 0.0, 0.0], [0.0, 10.88, 0.0], [0.0, 0.0, 32.732]], "sites_fractional": [["Si", 0.0243, 0.0275, 0.4151], ["Si", 0.2293, 0.2244, 0.4119], ["Si", 0.0463, 0.5458, 0.4162], ["Si", 0.2447, 0.7497, 0.4052], ["Si", 0.4535, 0.9467, 0.4188], ["Si", 0.736, 0.2688, 0.4199], ["Si", 0.5157, 0.5235, 0.4118], ["Si", 0.7231, 0.7324, 0.4155], ["Si", 0.126, 0.38, 0.3758], ["Si", 0.3796, 0.1162, 0.3767], ["Si", 0.1145, 0.8811, 0.371], ["Si", 0.374, 0.6224, 0.3693], ["Si", 0.6237, 0.38, 0.3726], ["Si", 0.8691, 0.1362, 0.3802], ["Si", 0.6161, 0.8749, 0.3757], ["Si", 0.8826, 0.6335, 0.3776], ["Si", 0.9965, 0.2533, 0.3344], ["Si", 0.251, 0.0022, 0.332], ["Si", 0.9968, 0.7508, 0.3312], ["Si", 0.2487, 0.4951, 0.3309], ["Si", 0.5003, 0.2459, 0.3334], ["Si", 0.7493, 0.0036, 0.3356], ["Si", 0.5018, 0.7504, 0.3308], ["Si", 0.7558, 0.5047, 0.3335], ["Si", 0.125, 0.125, 0.2908], ["Si", 0.375, 0.375, 0.2908], ["Si", 0.125, 0.625, 0.2908], ["Si", 0.375, 0.875, 0.2908], ["Si", 0.625, 0.125, 0.2908], ["Si", 0.875, 0.375, 0.2908], ["Si", 0.625, 0.625, 0.2908], ["Si", 0.875, 0.875, 0.2908], ["Si", 0.0, 0.0, 0.2493], ["Si", 0.25, 0.25, 0.2493], ["Si", 0.0, 0.5, 0.2493], ["Si", 0.25, 0.75, 0.2493], ["Si", 0.5, 0.0, 0.2493], ["Si", 0.75, 0.25, 0.2493], ["Si", 0.5, 0.5, 0.2493], ["Si", 0.75, 0.75, 0.2493], ["Si", 0.125, 0.375, 0.2077], ["Si", 0.375, 0.125, 0.2077], ["Si", 0.125, 0.875, 0.2077], ["Si", 0.375, 0.625, 0.2077], ["Si", 0.625, 0.375, 0.2077], ["Si", 0.875, 0.125, 0.2077], ["Si", 0.625, 0.875, 0.2077], ["Si", 0.875, 0.625, 0.2077], ["Si", 0.0, 0.25, 0.1662], ["Si", 0.25, 0.0, 0.1662], ["Si", 0.0, 0.75, 0.1662], ["Si", 0.25, 0.5, 0.1662], ["Si", 0.5, 0.25, 0.1662], ["Si", 0.75, 0.0, 0.1662], ["Si", 0.5, 0.75, 0.1662], ["Si", 0.75, 0.5, 0.1662], ["Si", 0.125, 0.125, 0.1246], ["Si", 0.375, 0.375, 0.1246], ["Si", 0.125, 0.625, 0.1246], ["Si", 0.375, 0.875, 0.1246], ["Si", 0.625, 0.125, 0.1246], ["Si", 0.875, 0.375, 0.1246], ["Si", 0.625, 0.625, 0.1246], ["Si", 0.875, 0.875, 0.1246], ["Si", 0.9995, 0.0041, 0.0787], ["Si", 0.2541, 0.2444, 0.0831], ["Si", 0.9963, 0.5007, 0.0823], ["Si", 0.2471, 0.7501, 0.0837], ["Si", 0.5037, 0.9974, 0.0862], ["Si", 0.7525, 0.2517, 0.0787], ["Si", 0.4997, 0.4938, 0.0835], ["Si", 0.7576, 0.7475, 0.0832], ["Si", 0.147, 0.3926, 0.0469], ["Si", 0.3796, 0.1142, 0.0443], ["Si", 0.1242, 0.8713, 0.0391], ["Si", 0.3753, 0.6224, 0.0454], ["Si", 0.6141, 0.3703, 0.0379], ["Si", 0.8831, 0.1349, 0.0312], ["Si", 0.6313, 0.8774, 0.0459], ["Si", 0.8753, 0.6253, 0.0376], ["Si", 0.9865, 0.2176, 0.9675], ["Si", 0.2969, 0.9518, 0.0057], ["Si", 0.0265, 0.7264, 0.9961], ["Si", 0.2373, 0.5259, 0.0011], ["Si", 0.5051, 0.2186, 0.998], ["Si", 0.7186, 0.0219, 0.0013], ["Si", 0.5169, 0.7539, 0.002], ["Si", 0.7116, 0.5284, 0.0019], ["Zr", 0.8864, 0.6091, 0.7001], ["Zr", 0.5923, 0.5139, 0.7449], ["P", 0.0514, 0.1993, 0.8203], ["O", 0.0959, 0.7206, 0.8663], ["O", 0.3297, 0.6863, 0.5202], ["O", 0.6314, 0.2286, 0.5426], ["O", 0.8825, 0.6838, 0.7585], ["O", 0.5494, 0.4569, 0.9077], ["O", 0.79, 0.7341, 0.6724], ["O", 0.4246, 0.2453, 0.957], ["O", 0.7875, 0.3796, 0.8882], ["O", 0.6784, 0.4554, 0.5949], ["O", 0.4917, 0.7345, 0.8365], ["P", 0.0008, 0.0571, 0.896], ["P", 0.8562, 0.0315, 0.8016], ["P", 0.4235, 0.772, 0.7122], ["Zr", 0.4634, 0.9157, 0.8593], ["O", 0.1506, 0.6504, 0.4297], ["O", 0.9496, 0.3499, 0.5179], ["O", 0.3064, 0.4648, 0.9633], ["O", 0.9797, 0.1109, 0.7891], ["O", 0.2937, 0.8379, 0.8725], ["Zr", 0.6327, 0.7932, 0.6547], ["O", 0.8464, 0.7317, 0.8336], ["Zr", 0.3739, 0.189, 0.8324], ["O", 0.4437, 0.8564, 0.7484], ["O", 0.8842, 0.3057, 0.602], ["O", 0.6265, 0.6203, 0.4197], ["Zr", 0.206, 0.7394, 0.5612], ["O", 0.3353, 0.0584, 0.6237], ["O", 0.1827, 0.1512, 0.8229], ["O", 0.0924, 0.5861, 0.5408], ["O", 0.9392, 0.3497, 0.9467], ["O", 0.8065, 0.3577, 0.4554], ["P", 0.8526, 0.4411, 0.9238], ["Zr", 0.1978, 0.7531, 0.6647], ["O", 0.5101, 0.9766, 0.4633], ["O", 0.1533, 0.0996, 0.4233], ["O", 0.7382, 0.7707, 0.4641], ["O", 0.4603, 0.4915, 0.5757], ["O", 0.031, 0.3297, 0.8128], ["Zr", 0.6919, 0.26, 0.5953], ["O", 0.2764, 0.6625, 0.8233], ["O", 0.1362, 0.0474, 0.9023], ["O", 0.6175, 0.9297, 0.8936], ["O", 0.4136, 0.1834, 0.5052], ["Zr", 0.626, 0.4124, 0.854], ["O", 0.7383, 0.5073, 0.7121], ["O", 0.5791, 0.1984, 0.6378], ["O", 0.3069, 0.2982, 0.8818], ["O", 0.4706, 0.4948, 0.4583], ["P", 0.6766, 0.9576, 0.5849], ["O", 0.9833, 0.9769, 0.4615], ["O", 0.5734, 0.6484, 0.6189], ["O", 0.442, 0.6062, 0.7739], ["O", 0.0142, 0.2632, 0.4493], ["O", 0.0165, 0.7492, 0.5831], ["O", 0.383, 0.8303, 0.0021], ["O", 0.5333, 0.1322, 0.729], ["O", 0.9827, 0.7756, 0.9518], ["O", 0.4999, 0.3623, 0.7264], ["O", 0.1336, 0.2218, 0.9648], ["Zr", 0.6024, 0.9696, 0.757], ["O", 0.7814, 0.066, 0.4838], ["O", 0.7446, 0.9403, 0.9584], ["O", 0.7575, 0.478, 0.9566], ["O", 0.1205, 0.1101, 0.6004], ["O", 0.9287, 0.5375, 0.5962], ["O", 0.1582, 0.9277, 0.6461], ["Zr", 0.3737, 0.4537, 0.9074], ["Zr", 0.5921, 0.1116, 0.4946], ["O", 0.5495, 0.8129, 0.9531], ["O", 0.2587, 0.6819, 0.6135], ["O", 0.1319, 0.6221, 0.9866], ["Zr", 0.7377, 0.7719, 0.5231], ["O", 0.4114, 0.8471, 0.6715], ["O", 0.0911, 0.3751, 0.6028], ["O", 0.2766, 0.289, 0.4549], ["O", 0.3645, 0.2339, 0.7703], ["O", 0.3198, 0.3949, 0.519], ["O", 0.7457, 0.752, 0.9156], ["O", 0.7552, 0.0694, 0.5925], ["O", 0.281, 0.62, 0.8983], ["O", 0.7632, 0.06, 0.766], ["O", 0.362, 0.2033, 0.6922], ["O", 0.4905, 0.0155, 0.8096], ["O", 0.6316, 0.9466, 0.5397], ["P", 0.9662, 0.4136, 0.6191], ["O", 0.539, 0.2663, 0.8396], ["O", 0.7382, 0.8313, 0.5925], ["P", 0.3046, 0.2669, 0.5007], ["O", 0.9154, 0.8965, 0.7843], ["O", 0.9906, 0.4929, 0.4603], ["P", 0.5827, 0.5531, 0.5853], ["P", 0.977, 0.6298, 0.5625], ["O", 0.3435, 0.8432, 0.4285], ["Zr", 0.2775, 0.1559, 0.929], ["O", 0.539, 0.6877, 0.7049], ["P", 0.4187, 0.6275, 0.8184], ["P", 0.6651, 0.8561, 0.9303], ["Zr", 0.4829, 0.0708, 0.6636], ["P", 0.4345, 0.2379, 0.7304], ["O", 0.3811, 0.0688, 0.88], ["O", 0.2991, 0.0061, 0.9602], ["O", 0.6585, 0.4881, 0.7991], ["O", 0.6179, 0.1235, 0.9858], ["Zr", 0.927, 0.7431, 0.8945], ["O", 0.9439, 0.4426, 0.6631], ["O", 0.6075, 0.6236, 0.5427], ["O", 0.5676, 0.9507, 0.6155], ["O", 0.1921, 0.2129, 0.5224], ["O", 0.6233, 0.2058, 0.4447], ["O", 0.0532, 0.6719, 0.6819], ["O", 0.9667, 0.0958, 0.5281], ["P", 0.8349, 0.7766, 0.7898], ["Zr", 0.0484, 0.2323, 0.5591], ["O", 0.3023, 0.7009, 0.7144], ["O", 0.2264, 0.9231, 0.5728], ["P", 0.9003, 0.0103, 0.4987], ["O", 0.7013, 0.8152, 0.7788], ["O", 0.9391, 0.9371, 0.8852], ["Zr", 0.4287, 0.5417, 0.5147], ["O", 0.9233, 0.5532, 0.9097], ["O", 0.9803, 0.161, 0.8629], ["O", 0.6168, 0.9441, 0.6939], ["O", 0.9351, 0.1118, 0.9346], ["O", 0.8814, 0.8895, 0.5216], ["P", 0.2107, 0.0068, 0.6108], ["O", 0.4369, 0.5083, 0.8427], ["P", 0.2337, 0.7129, 0.8675], ["O", 0.8645, 0.6428, 0.5351], ["O", 0.608, 0.6315, 0.9923], ["P", 0.9441, 0.3595, 0.4712]]}, "definitions": "The barrier for holes is the channel's valence edge less the insulator's, and that for electrons is the insulator's conduction edge less the channel's. By our own rule, the glass's valence edge passes over one filled level for every 20 anions, which in oxides usually puts it 0.2 to 0.7 eV under the highest, and with nitrogen can put it further. Its conduction edge passes over up to as many empty levels that are spread over fewer than ten atoms.", "run_times": ["r²SCAN and HSE06 on the channel's crystal in our DFT code (8 atoms): 26 s on 16 vCPUs (Intel Xeon).", "melt, quench and vibrations of the glass with PET-MAD, 6 runs (104 atoms): 822 to 900 s each on 4 vCPUs (Intel Xeon).", "r²SCAN relaxation of the glass in our DFT code, 6 runs (104 atoms): 122 to 902 s each on 16 vCPUs (AMD EPYC, Intel Xeon).", "levels of the glass in our DFT code, once with HSE06 and twice with dielectric-dependent PBE0, 6 runs (104 atoms): 188 to 591 s each on 16 vCPUs (AMD EPYC, Intel Xeon).", "melt and quench of the insulator on the channel with PET-MAD, 10 runs (221 atoms): 608 to 1,240 s each on 16 vCPUs (AMD EPYC, Intel Xeon).", "r²SCAN relaxation of the stack in our DFT code, 10 runs (221 atoms): 130 to 341 s each on 16 vCPUs (AMD EPYC, Intel Xeon)."]}